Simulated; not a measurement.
{"material": "amorphous C₇₈H₂₂ at 1.914 g/cm³", "nominal_atomic_percent": {"C": 78.0, "H": 22.0}, "how_its_cells_were_made": "Learned potentials (NEPs) cooled 6 melts of about 118 atoms (starting temperature 4000 K) at 140 K/ps, at the stated density. Of several coolings of each, the amorphous one of lowest energy was annealed by the learned potential PET-MAD. The amorphous ones were 5 from NEP89. VASP, in r²SCAN+rVV10 without spin, then relaxed each glass's atoms at 0 K. Springs hindered gas molecules from forming while it was hot. The density is an input. So fast a quench leaves far more dangling bonds than a real film has, and the composition may really crystallise or unmix.", "remarks": ["Some of these results are doubtful; see the notes after them."], "cell": "Number 1 of 5. One cell's values scatter about the glass's.", "atoms_in_the_cell": {"C": 92, "H": 26}, "structure": {"method": "A learned potential's quench, last relaxed in r²SCAN+rVV10 by our DFT code.", "cubic_cell_side_angstrom": 9.938, "positions_angstrom": {"C": [[4.36, 0.11, 1.39], [3.73, 1.66, 6.9], [2.22, 7.92, 7.77], [6.82, 0.4, 3.7], [8.57, 9.75, 7.93], [6.37, 5.96, 4.47], [3.12, 7.99, 1.95], [8.46, 0.23, 9.35], [9.13, 7.77, 4.36], [0.17, 8.35, 6.57], [8.47, 5.35, 1.52], [9.74, 0.81, 9.83], [4.64, 2.18, 5.88], [5.92, 4.53, 4.72], [7.98, 0.69, 4.32], [7.23, 9.81, 0.04], [3.49, 5.85, 5.87], [1.03, 0.82, 9.26], [3.59, 7.9, 8.13], [3.89, 3.17, 0.89], [9.28, 8.81, 5.46], [2.52, 4.81, 3.59], [1.2, 4.35, 7.5], [6.63, 0.74, 2.27], [8.42, 9.93, 5.57], [1.5, 7.64, 6.61], [3.86, 8.32, 9.53], [7.49, 4.45, 7.95], [0.8, 3.61, 6.27], [3.65, 0.66, 9.0], [0.03, 4.4, 8.28], [7.43, 4.86, 9.3], [3.78, 4.25, 0.01], [1.08, 5.3, 1.67], [4.44, 1.1, 7.99], [9.68, 5.02, 2.27], [2.64, 7.51, 4.3], [5.81, 6.91, 5.3], [4.99, 4.6, 7.73], [8.86, 1.78, 3.84], [4.98, 4.65, 9.17], [5.26, 1.22, 1.75], [8.23, 8.5, 2.08], [7.97, 0.49, 6.84], [2.48, 4.71, 9.46], [9.22, 3.74, 6.25], [1.12, 2.08, 6.61], [0.79, 3.1, 3.33], [2.14, 6.74, 5.54], [2.99, 2.42, 4.01], [6.0, 0.03, 9.26], [6.14, 4.99, 9.9], [4.12, 2.84, 4.73], [9.92, 4.74, 9.59], [8.6, 5.01, 0.17], [2.24, 1.01, 8.65], [1.25, 4.91, 0.33], [3.21, 7.62, 0.57], [2.57, 7.11, 2.93], [9.51, 8.71, 7.81], [3.04, 8.82, 4.6], [6.68, 3.66, 5.71], [8.81, 4.15, 7.47], [8.41, 3.24, 3.78], [2.12, 3.41, 3.48], [5.1, 2.52, 1.36], [4.65, 7.67, 7.24], [6.06, 2.26, 6.12], [0.28, 1.77, 3.6], [6.07, 5.5, 1.29], [3.65, 4.85, 7.14], [4.51, 9.67, 9.86], [9.65, 7.8, 8.99], [2.08, 5.74, 2.68], [8.17, 3.83, 5.2], [4.65, 6.83, 6.13], [6.71, 1.27, 7.04], [3.38, 9.74, 3.65], [6.35, 4.34, 7.14], [8.01, 7.64, 3.34], [9.61, 3.96, 3.16], [2.38, 1.67, 7.28], [4.65, 4.17, 4.48], [1.26, 0.75, 3.61], [5.83, 0.79, 8.07], [2.46, 4.7, 8.0], [3.58, 5.11, 4.52], [2.58, 1.05, 3.81], [7.2, 5.74, 2.05], [7.07, 9.35, 1.49], [7.21, 6.47, 3.35], [3.66, 9.29, 2.3]], "H": [[7.48, 3.38, 3.22], [0.26, 8.18, 9.86], [9.66, 1.45, 0.78], [0.1, 7.72, 3.73], [5.98, 3.13, 1.46], [6.2, 8.69, 1.5], [1.32, 3.91, 5.38], [8.64, 7.55, 9.32], [5.61, 8.12, 7.5], [8.52, 7.82, 1.27], [2.74, 6.7, 0.27], [1.39, 6.01, 5.23], [0.2, 6.88, 8.68], [7.36, 1.51, 2.0], [9.1, 9.14, 2.26], [0.31, 1.78, 7.27], [2.81, 9.2, 5.59], [6.28, 7.9, 5.28], [0.97, 9.65, 3.46], [0.98, 1.51, 5.69], [1.68, 8.46, 8.52], [5.09, 5.76, 1.7], [6.11, 9.64, 4.16], [8.18, 4.91, 4.99], [9.14, 6.82, 4.91], [2.95, 2.73, 1.2]]}}, "density": {"method": "It's an input.", "g_per_cm3": 1.91}, "pressure": {"method": "The static pressure at that density, in r²SCAN+rVV10 by our DFT code.", "known_error": "It was within 1.5 GPa of VASP's in 19 films. It depends on the quench, and isn't a prediction of a deposited film's stress.", "gpa": -3.7}, "thermal_conductivity": {"method": "Calculated by the harmonic theory of Allen and Feldman, in r²SCAN+rVV10 without spin, by our plane-wave PAW DFT code. That relaxed the cell's atoms again at its volume, to 0.003 eV/Å, and found its force constants by perturbation theory, at 500 eV and the k-point (¼, ¼, ¼). They were interpolated to 4×4×4 wavevectors. The long-ranged forces of the Born charges are left out in this cell, where the filled and empty levels at that k-point, which may be a defect's, lie within 0.5 eV, and the levels there are smeared by 0.05 eV. A mode's diffusivity sums its couplings to the others by the heat flux, and we gave that sum's delta function a Gaussian's standard deviation of 2.5 meV, which is four spacings of the lower half of the modes. The modes have Bose–Einstein statistics, and the structure is frozen at every temperature. Anharmonicity, the long free paths of sound waves, any electrons' heat and a film's interfaces are left out.", "known_error": "It failed its check, and can read far too low. For 17 films of silicon nitride, silicon and carbon at room temperature, it gave a median 0.7 of the measured value, and 0.4 to 1.0 for eight in ten. It told them apart no better than one constant does. Hydrogenated silicon came out at a third of the measured value, and a bulk diamond-like carbon at under a tenth. Three carbon films read 0.8 to 1.5 at room temperature, and 0.4 to 0.9 at 100 K.", "cautions": ["Some of these results are doubtful; see the notes after them."], "at_300_k_w_per_m_k": 1.38, "along_x_y_and_z_at_300_k_w_per_m_k": [1.82, 0.936, 1.4], "by_temperature_w_per_m_k": {"100 K": 0.402, "150 K": 0.683, "200 K": 0.95, "250 K": 1.18, "300 K": 1.38, "400 K": 1.68, "500 K": 1.88, "600 K": 2.02}, "notes_on_the_results": {"cautions": ["In this cell, halving or doubling the Gaussian changes the value at 100 K by 15%."]}}, "notes_on_the_results": {"remarks": ["1 of the 6 melts ended with crystallites or stacked layers, and is left out.", "The cells together hold free molecules, which a real film might lose: 1 C2H4."]}, "run_times": ["r²SCAN+rVV10 relaxation, perturbation theory and Allen–Feldman sums in our DFT code (118 atoms): 293 s on 16 vCPUs (AMD EPYC)."]}